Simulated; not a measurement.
{"series": "Capture at the levels of F_O–F_i in monoclinic HfO₂", "what_changes": "the charge", "about": "These values are gathered from the members' own records, and the series may have further members that aren't given here. A pair of members is compared in the methods that have both. The methods disagree on it if two put it in opposite orders, each by more than any stated margin, and it's otherwise too close to tell if one is within that margin. Signs are counted likewise. A percentage is null where the mean size is within the margin. Agreement between methods doesn't show that they're right.", "quantities": [{"quantity": "the level above the valence band, in eV", "methods_and_checks": ["DFT, in supercells of 120 to 224 sites, with the screened hybrid HSE06, r²SCAN with 1/ε∞ of exact exchange (DD-r²SCAN), the middle-range hybrid HISS and plain r²SCAN. Each has its own band edges and its own curves, along the line between the two charges' minima. A small v is a vacancy. HSE06's levels passed their lab check, missing 55 measured ones, mostly in Si, Ge and GaN, by 0.13 eV on average (10% of the gap), while HISS's and r²SCAN's failed it. HSE06's differences within a host missed by 0.14 eV, nearly their own mean size, its only three in oxides were about 0.4 eV too shallow, and no gate oxide or silicon nitride was checked."], "members": [{"member": "(+1/0)", "note": "It lies on site 2 of O's 2 kinds (3 Hf at a mean 2.08 Å in the crystal). Its own record has further notes. The search for starts, in HSE06 or r²SCAN, met a state well under its own lowest F_O–F_i(+1), at this charge or another, in which the host had rearranged further or another defect had formed. That state wasn't taken as a start.", "HSE06": 0.78, "DD-r²SCAN": 1.24, "HISS": 1.26, "r²SCAN": 0.13}, {"member": "(0/-1)", "note": "It lies on site 2 of O's 2 kinds (3 Hf at a mean 2.08 Å in the crystal). It's outside the gap in r²SCAN.", "HSE06": 5.65, "DD-r²SCAN": 6.16, "HISS": 6.42, "r²SCAN": 4.77}], "agreement": {"margin": 0.03, "all methods": {"on_each_member's_sign": {"agree": 2, "disagree": 0}, "on_each_pair's_order": {"disagree": 0}}, "DD-r²SCAN against HSE06": {"on_each_member's_sign": {"agree": 2, "disagree": 0}, "on_each_pair's_order": {"disagree": 0}, "mean_difference": 0.485, "mean_absolute_difference_as_percent_of_the_mean_size": 15.1}, "HISS against HSE06": {"on_each_member's_sign": {"agree": 2, "disagree": 0}, "on_each_pair's_order": {"disagree": 0}, "mean_difference": 0.625, "mean_absolute_difference_as_percent_of_the_mean_size": 19.4, "mean_absolute_difference_in_changes_between_members_as_percent_of_their_mean_size": 6.0}, "r²SCAN against HSE06": {"on_each_member's_sign": {"agree": 2, "disagree": 0}, "on_each_pair's_order": {"disagree": 0}, "mean_difference": -0.765, "mean_absolute_difference_as_percent_of_the_mean_size": 23.8, "mean_absolute_difference_in_changes_between_members_as_percent_of_their_mean_size": 4.7}}}, {"quantity": "the mean of the two charges' relaxation energies, in eV", "methods_and_checks": ["DFT, in supercells of 120 to 224 sites, with the screened hybrid HSE06, r²SCAN with 1/ε∞ of exact exchange (DD-r²SCAN), the middle-range hybrid HISS and plain r²SCAN. Each has its own band edges and its own curves, along the line between the two charges' minima. A small v is a vacancy. These missed their lab check: 20 in HSE06, mostly in GaN, were too large by 0.17 eV on average (53% of their mean), as an offset and not a factor, though changes within a host were good to 28%."], "members": [{"member": "(+1/0)", "note": "It lies on site 2 of O's 2 kinds (3 Hf at a mean 2.08 Å in the crystal). Its own record has further notes. HSE06's, DD-r²SCAN's, HISS's and r²SCAN's rest on an extended curve.", "DD-r²SCAN": 1.9, "HISS": 1.97}, {"member": "(0/-1)", "note": "It lies on site 2 of O's 2 kinds (3 Hf at a mean 2.08 Å in the crystal). HSE06's, DD-r²SCAN's, HISS's and r²SCAN's rest on an extended curve.", "HSE06": 0.87, "DD-r²SCAN": 0.96, "HISS": 0.97}]}]}